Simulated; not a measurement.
{"formula": "NdCuSb2", "space_group": "P4/nmm", "property": "electron–phonon coupling and superconductivity", "method": {"name": "Harmonic phonons and their coupling to the electrons by linear response in r²SCAN, without spin–orbit coupling, and then the isotropic Eliashberg equations, with an assumed μ* of 0.13, the conventional value (arXiv:cond-mat/9604124), which we take at the phonons' root mean square energy", "program": "our DFT code", "known_error": "In our tests on 39 superconductors it gave 0.3 to 5.5 times the measured transition temperature, and typically 1.3 times, on 20 its λ was typically 1.5 times the value inferred from experiment, and a few metals that hardly superconduct, or don't, got transitions of up to 12 K, but no crystal in those tests has 4f moments."}, "notes": ["The mesh of phonons stands for a supercell 12 Å wide. The electrons' smearing of 0.4 eV, with which the phonons were calculated, can hide a weak charge-density wave. For the sums over the Fermi surface, the phonons and their coupling were interpolated onto a much denser mesh.", "The 4f moments of Nd, which would break the pairs and could remove any transition, are left out.", "Our own script gets the gap at 0 K, which is Δ and not 2Δ, from the isotropic transition by Mitrović's fit, the coherence length from that gap, and the penetration depth from λ and the plasma energy, as means over directions for a crystal without defects.", "The remaining notes are on the crystal's structure and ground state.", "Nd is calculated as trivalent, with its 4f electrons held in the core, so their moment and levels are left out. Its PAW file is pslibrary's, regenerated with an added f projector that was set by agreement with VASP.", "The ground state's values with spin–orbit coupling are our DFT code's without it, plus the changes that VASP finds in r²SCAN, since our DFT code can't add it with our PAW files that hold 4f electrons in the core."], "caution": "Some of these results are doubtful; see the notes after them.", "structure": {"origin_choice": 2, "cell": {"a": 4.319, "c": 10.333}, "sites": [["Nd", "2c", 0.25, 0.25, 0.2528], ["Cu", "2a", 0.75, 0.25, 0], ["Sb", "2b", 0.75, 0.25, 0.5], ["Sb", "2c", 0.25, 0.25, 0.851]], "relaxed_in": "r²SCAN", "starting_structure": "a calculated one from the Materials Project"}, "values": {"electron_phonon_coupling_lambda": 0.43, "lambda_by_the_element_that_moves": {"Nd": 0.11, "Cu": 0.1, "Sb": 0.22}, "three_lowest_branches_share_of_lambda_percent": 32, "most_strongly_coupled_share_of_the_zone_that_gives_half_of_lambda_percent": 32, "superconducting_temperature_without_4f_moments_K": 0.28, "superconducting_temperature_at_other_mu_star_without_4f_moments_K": {"0.10": 0.59, "0.16": 0.11}, "superconducting_temperature_anisotropic_without_4f_moments_K": 0.41, "superconducting_temperature_by_mcmillans_formula_without_4f_moments_K": 0.34, "superconducting_temperature_by_allen_and_dynes_formula_without_4f_moments_K": 0.35, "superconducting_gap_without_4f_moments_meV": 0.042, "london_penetration_depth_without_4f_moments_nm": 47, "coherence_length_without_4f_moments_nm": 2900, "sommerfeld_coefficient_with_phonon_enhancement_mJ_per_K2_per_mol_of_formula_units": 4.3, "states_of_both_spins_at_fermi_level_per_eV_per_atom": 0.32, "plasma_energy_eV": 5.0, "root_mean_square_fermi_speed_1e6_m_per_s": 0.85, "coupling_weighted_logarithmic_mean_phonon_energy_meV": 9.4, "coupling_weighted_root_mean_square_phonon_energy_meV": 12, "lambda_times_mean_square_phonon_energy_meV2": 64, "phonon_energy_below_which_half_of_lambda_lies_meV": 12, "highest_phonon_energy_meV": 22}, "ground_state": {"method": "r²SCAN", "program": "our DFT code", "energy_above_hull_meV_per_atom": 0, "magnetic_order_without_4f_moments": "none"}, "notes_on_the_results": {"notes": ["The anisotropic transition temperature is from equations that let the gap vary over the Fermi surface, and follow the density of states away from the Fermi level. At a quarter of that temperature, the middle 90% of the states at the Fermi level have gaps of 0.027 to 0.079 meV, a spread of 96% of their mean. With a transition under 1 K, that spread is unsure, and isn't among the values.", "With an eighth of the points on the mesh for the Fermi surface, λ comes out 1% lower, and the transition within 0.1 K. The full mesh's density of states is within 3% of the converged one. The phonons' own mesh wasn't refined. At q = (0, 0, 0.5), q = (0.5, 0, 0.5) and q = (0.5, 0.5, 0.5) in the reciprocal axes of the cell that is given, where a distortion would double the primitive cell, the phonons are merely interpolated, so an instability there could be missed."]}, "run_times": {"this_property": ["Our DFT code, r²SCAN single point, 2 runs (8 atoms): 9 s (64 k-points) and 22 s (432 k-points) on 4 vCPUs (Intel Xeon).", "Our DFT code, r²SCAN relaxation (8 atoms, 196 k-points, 2 steps): 15 s on 4 vCPUs (Intel Xeon).", "Our DFT code, r²SCAN DFPT electron–phonon coupling with its ground state, Boltzmann resistivity and Eliashberg equations (8 atoms, 216 k-points, 8-point q-mesh, 4,096-point fine k- and q-mesh): 28 min on 60 vCPUs (Intel Xeon).", "Together these used 28 vCPU-hours."]}}